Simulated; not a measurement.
{"formula": "NaSb3F10", "space_group": "P6_3", "property": "elastic stiffness", "method": {"name": "r²SCAN, from the stresses under strains of about 1% with the atoms relaxed, at 0 K", "program": "dft", "known_error": "In our tests of r²SCAN on semiconductors and insulators without moments, the bulk modulus was typically 6% from the measured one (167 crystals), and the shear modulus 4%, mostly too high (57)."}, "notes": ["The constants are the independent ones, in Voigt's notation, with x along a and y in the plane of a and b.", "The first three moduli are a polycrystal's, as Hill's means of Reuss's and Voigt's bounds, and they give the sound speeds and the Debye temperature. The hydrostatic bulk modulus is a single crystal's, in the limit of zero pressure. The minimum conductivity is Cahill's estimate of what vibrations alone would carry in the same solid fully disordered, at high temperature, and isn't the crystal's.", "An elastically stable crystal can still have unstable vibrations.", "The values leave out spin–orbit coupling.", "The remaining notes are on the crystal's structure and ground state.", "The gap of a halide in r²SCAN is typically 25 to 35% too narrow, by our tests."], "structure": {"cell": {"a": 8.226, "c": 7.634}, "sites": [["Na", "2b", "1/3", "2/3", 0], ["Sb", "6c", 0.1193, 0.3398, 0.4137], ["F", "2b", "1/3", "2/3", 0.4231], ["F", "6c", 0.0367, 0.5426, 0.8816], ["F", "6c", 0.1107, 0.8861, 0.8241], ["F", "6c", 0.1922, 0.3951, 0.1691]], "relaxed_in": "r²SCAN", "starting_structure": "a measured one from the Crystallography Open Database"}, "values": {"bulk_modulus_GPa": 22.4, "shear_modulus_GPa": 11.9, "young_modulus_GPa": 30.4, "poisson_ratio": 0.27, "elastically_stable": true, "elastic_constants_GPa": {"C11": 55.7, "C12": 26.6, "C13": 9.1, "C33": 24.8, "C44": 8.8}, "density_g_per_cm3": 4.29, "hydrostatic_bulk_modulus_GPa": 19.6, "bulk_modulus_bounds_GPa": [19.6, 25.1], "shear_modulus_bounds_GPa": [11.3, 12.5], "universal_anisotropy_index": 0.82, "bulk_over_shear_modulus": 1.88, "young_moduli_along_x_y_z_GPa": [42.0, 42.0, 22.8], "linear_compressibilities_along_x_y_z_per_TPa": [8.37, 8.37, 34.2], "longitudinal_sound_speed_km_per_s": 2.99, "transverse_sound_speed_km_per_s": 1.67, "mean_sound_speed_km_per_s": 1.86, "debye_temperature_K": 219, "minimum_lattice_thermal_conductivity_W_per_m_K": 0.55}, "measured": ["Measured: density 4.23 g/cm³ (measured density)."], "ground_state": {"method": "r²SCAN", "program": "dft", "energy_above_hull_meV_per_atom": 0, "magnetic_order": "none"}, "run_times": {"this_property": ["r²SCAN relaxation in a fixed cell for the elastic constants, 5 runs (28 atoms, 4×4×4 k-mesh): from 17 s (3 steps) to 70 s (6 steps) on 16 vCPUs (AMD EPYC), summing to 3.1 min."]}}